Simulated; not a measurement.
{"formula": "Hf5TiC6", "space_group": "C2/m", "property": "plasma frequency and Fermi velocity", "method": {"name": "r²SCAN", "program": "The DFT code and BoltzTraP2 26.3.1", "known_error": "In our tests on 28 metals, its plasma frequencies missed the measured ones by 13% in the median and were mostly too high, most of all in the magnets Fe and FeSn, at 1.7 and 2.6 times the measured."}, "notes": ["BoltzTraP2 interpolated the bands from 1098 irreducible k-points. The sums over the Fermi surface are at 300 K, without spin–orbit coupling. The plasma frequency is Drude's, unscreened. All electrons are taken to have one mean free path λ, which isn't calculated. Correlations that make electrons heavier are left out."], "values": {"plasma_frequency_eV": 3.62, "rms_fermi_velocity_1e5_m_per_s": 7.08, "resistivity_times_mean_free_path_1e-16_ohm_m2": 27.7, "lowest_plasma_frequency_eV": 3.58, "highest_plasma_frequency_eV": 3.68, "resistivity_times_mean_free_path_along_best_axis_1e-16_ohm_m2": 27.1, "resistivity_times_mean_free_path_along_worst_axis_1e-16_ohm_m2": 28.1}, "structure": {"cell": {"a": 5.627, "b": 9.749, "c": 5.627, "beta": 109.45}, "sites": [["Hf", "2a", 0, 0, 0], ["Hf", "4g", 0, 0.334, 0], ["Hf", "4h", 0, 0.1667, 0.5], ["Ti", "2d", 0, 0.5, 0.5], ["C", "4i", 0.2539, 0, 0.7471], ["C", "8j", 0.2463, 0.3358, 0.7463]], "relaxed_in": "r²SCAN", "starting_structure": "a calculated one from the Alexandria database"}, "ground_state": {"method": "r²SCAN", "program": "dft", "energy_above_hull_meV_per_atom": 29, "magnetic_order": "none"}, "notes_on_the_results": {"notes": ["The plasma frequency is 3.68 eV at 21° from a, 3.60 along b and 3.58 at 21° from the normal to the ab plane, with a root mean square of 3.62.", "The resistivity times λ is 27.1 × 10⁻¹⁶ Ω m² at 16° from a, 28.0 along b and 28.1 at 16° from the normal to the ab plane, with a harmonic mean of 27.7."]}, "run_times": {"this_property": ["r²SCAN single point with band energies, 5 runs (12 atoms, 288 k-points): from 12 s (bands at 150 k-points) to 31 s (bands at 1,098 k-points) on 16 vCPUs (AMD EPYC), summing to 95 s.", "BoltzTraP2, band interpolation and Boltzmann transport, 3 runs (12 atoms, 6 bands): from 6 s (424 irreducible k-points) to 9 s (1,098 irreducible k-points) on 4 vCPUs (AMD EPYC), summing to 22 s.", "Together these used 27 vCPU-minutes."]}}